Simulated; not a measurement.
{"material": "amorphous Ti₁O₁.₇₁N₀.₁₉ on InAs", "family": "amorphous insulators on silicon, germanium and other cubic channels", "design": {"channel": "InAs", "host": "Ti", "guest": null, "share": 0.4, "nitrogen": 0.1}, "what": "one periodic stack of amorphous Ti₁O₁.₇₁N₀.₁₉ and InAs(001), with two interfaces", "formula": "In48Ti55As40N12O104", "method": "A stack is periodic, with two abrupt interfaces on InAs(001), and has no native oxide, interlayer, hydrogen or fixed charge. Both of the channel's faces end in In. The insulator has just enough extra anions to take the electrons of the faces' cut bonds. The insulator was melted and quenched between the faces by the learned potential PET-MAD, with every mass set to 25 u, under restraints that keep the channel whole, its back bonds free of anions, the anions apart and the film unpolarised. Then r²SCAN relaxed it for up to about eight steps at one k-point, with the channel's inner planes held, and lined up the two sides by the potentials at their atoms. The insulator's edges are medians over 6 cells of the glass alone, which PET-MAD quenched and r²SCAN relaxed. They are from PBE0 with 1/ε∞ of exact exchange, in one snapshot of PET-MAD's zero-point and 300 K vibrations. The channel's edges are HSE06's at r²SCAN's lattice, with the valence edge raised as spin–orbit coupling raises r²SCAN's. The code is our DFT code, but for the channel's lattice and spin–orbit shift and the glass's ε∞, which are VASP's.", "check_against_measurements": {"summary": "This method failed its check, against internal photoemission from one group on 12 channels and photoemission from seven groups on silicon. Between channels, a change in the insulator's conduction edge over the channel's valence edge was 0.68 eV off (root mean square), where 0.5 was allowed and predicting no change gives 0.70. A change of insulator was 0.69 eV off for electrons, against 0.64, and 0.87 for holes, against 0.92. Without silica, both were about twice as far off as predicting no change. Against internal photoemission, the conduction edges of insulators other than silica lay 0.5 eV too low on silicon, on average, and 0.5 eV too high on germanium. Barriers for holes were 0.7 eV too high on average, and Al₂O₃'s and HfO₂'s on silicon 0.9 to 2.3 eV too high. Nine of the alloy channels weren't compared, SiGe among them. The channel's gap, which the barrier for electrons subtracts, is unchecked, as are the density, the permittivity and the bonds.", "properties": {}}, "caveats": ["The potential feels no long-range field, and it sets where the ions near the interface end up, and so the interface's dipole. Melting eight pairs again in r²SCAN moved their mean barriers by up to 0.7 eV, and the standard errors leave that out.", "A stack has a gap if r²SCAN gives it over 0.3 eV at its one k-point. The others are averaged in, and the mean is unsound if they are the majority.", "By our own rule, a cell is partly crystallised if its cations' strongest Bragg peak is over half a perfect crystal's. Glassy ones have 0.15 to 0.4 of it, and some lie between.", "The hybrid's gaps of these glasses can miss those of real films by about 2 eV either way. Silica's is 9.9 eV against a measured 8.9 (Afanas'ev and Stesmans, 2000)."], "this_stack": {"electron_barrier_ev": 1.735, "hole_barrier_ev": 1.939, "r2scan_gap_at_one_k_point_ev": 1.229}, "mean_of_all_stacks": {"electron_barrier_ev": 1.742, "hole_barrier_ev": 1.933, "percent_with_a_gap": 100.0}, "partly_crystallised": false, "strongest_bragg_peak_of_the_cations": 0.184, "mean_atom_of_the_channel_faces": {"bonds_to_insulator_anions": 2.438, "bonds_to_insulator_cations": 0.312, "bonds_along_the_face": 0.0, "share_with_under_four_bonds": 0.0}, "largest_force_left_ev_angstrom": 0.16, "quench_ps": 14.1, "structure_from_learned_potential": {"lattice_angstrom": [[12.219, 0.0, 0.0], [0.0, 12.219, 0.0], [0.0, 0.0, 32.013]], "sites_fractional": [["In", 0.971, 0.9922, 0.491], ["In", 0.2595, 0.2679, 0.4741], ["In", 0.0406, 0.5472, 0.4904], ["In", 0.2498, 0.7598, 0.4735], ["In", 0.4783, 0.9708, 0.4781], ["In", 0.7447, 0.2607, 0.473], ["In", 0.4776, 0.4936, 0.4731], ["In", 0.7741, 0.7687, 0.4628], ["As", 0.1182, 0.3892, 0.4339], ["As", 0.3754, 0.121, 0.432], ["As", 0.1168, 0.8901, 0.4314], ["As", 0.3622, 0.6239, 0.4258], ["As", 0.6216, 0.3853, 0.4272], ["As", 0.873, 0.1204, 0.4337], ["As", 0.6211, 0.8794, 0.4266], ["As", 0.898, 0.6221, 0.4287], ["In", 0.0008, 0.2517, 0.3849], ["In", 0.2477, 0.0007, 0.3818], ["In", 0.0101, 0.7574, 0.3809], ["In", 0.2423, 0.4941, 0.38], ["In", 0.5008, 0.2486, 0.3822], ["In", 0.7531, 0.0036, 0.3809], ["In", 0.497, 0.7461, 0.3808], ["In", 0.7565, 0.5054, 0.3815], ["As", 0.125, 0.125, 0.334], ["As", 0.375, 0.375, 0.334], ["As", 0.125, 0.625, 0.334], ["As", 0.375, 0.875, 0.334], ["As", 0.625, 0.125, 0.334], ["As", 0.875, 0.375, 0.334], ["As", 0.625, 0.625, 0.334], ["As", 0.875, 0.875, 0.334], ["In", 0.0, 0.0, 0.2863], ["In", 0.25, 0.25, 0.2863], ["In", 0.0, 0.5, 0.2863], ["In", 0.25, 0.75, 0.2863], ["In", 0.5, 0.0, 0.2863], ["In", 0.75, 0.25, 0.2863], ["In", 0.5, 0.5, 0.2863], ["In", 0.75, 0.75, 0.2863], ["As", 0.125, 0.375, 0.2385], ["As", 0.375, 0.125, 0.2385], ["As", 0.125, 0.875, 0.2385], ["As", 0.375, 0.625, 0.2385], ["As", 0.625, 0.375, 0.2385], ["As", 0.875, 0.125, 0.2385], ["As", 0.625, 0.875, 0.2385], ["As", 0.875, 0.625, 0.2385], ["In", 0.0, 0.25, 0.1908], ["In", 0.25, 0.0, 0.1908], ["In", 0.0, 0.75, 0.1908], ["In", 0.25, 0.5, 0.1908], ["In", 0.5, 0.25, 0.1908], ["In", 0.75, 0.0, 0.1908], ["In", 0.5, 0.75, 0.1908], ["In", 0.75, 0.5, 0.1908], ["As", 0.125, 0.125, 0.1431], ["As", 0.375, 0.375, 0.1431], ["As", 0.125, 0.625, 0.1431], ["As", 0.375, 0.875, 0.1431], ["As", 0.625, 0.125, 0.1431], ["As", 0.875, 0.375, 0.1431], ["As", 0.625, 0.625, 0.1431], ["As", 0.875, 0.875, 0.1431], ["In", 0.9938, 0.0065, 0.0967], ["In", 0.2536, 0.2503, 0.0968], ["In", 0.0021, 0.4959, 0.0948], ["In", 0.2517, 0.7483, 0.0977], ["In", 0.4978, 0.0058, 0.0962], ["In", 0.7506, 0.2488, 0.0934], ["In", 0.5037, 0.4971, 0.0937], ["In", 0.7542, 0.742, 0.097], ["As", 0.1359, 0.3743, 0.0469], ["As", 0.3887, 0.1456, 0.0472], ["As", 0.1305, 0.8849, 0.054], ["As", 0.3707, 0.6252, 0.049], ["As", 0.6326, 0.3761, 0.0447], ["As", 0.8823, 0.1271, 0.0421], ["As", 0.6316, 0.878, 0.0549], ["As", 0.8733, 0.6163, 0.0492], ["In", 0.0433, 0.2295, 0.9985], ["In", 0.2555, 0.0142, 0.0099], ["In", 0.0052, 0.7563, 0.0121], ["In", 0.2482, 0.5066, 0.996], ["In", 0.4927, 0.2821, 0.9911], ["In", 0.7641, 0.9798, 0.0006], ["In", 0.4914, 0.7736, 0.0095], ["In", 0.7694, 0.4871, 0.9929], ["O", 0.8553, 0.2136, 0.8975], ["O", 0.5042, 0.0155, 0.5394], ["O", 0.8748, 0.3399, 0.5003], ["Ti", 0.2478, 0.2233, 0.6432], ["N", 0.5629, 0.027, 0.6281], ["O", 0.6696, 0.1894, 0.8151], ["Ti", 0.0314, 0.5742, 0.9378], ["O", 0.5385, 0.2717, 0.7635], ["O", 0.9117, 0.6674, 0.9246], ["Ti", 0.658, 0.3858, 0.5985], ["O", 0.1019, 0.9365, 0.5282], ["O", 0.3986, 0.331, 0.8412], ["O", 0.2218, 0.2759, 0.778], ["O", 0.4642, 0.9534, 0.9032], ["O", 0.3851, 0.1778, 0.6581], ["O", 0.9617, 0.8783, 0.784], ["O", 0.848, 0.8267, 0.9906], ["Ti", 0.481, 0.7249, 0.5369], ["O", 0.1699, 0.132, 0.6097], ["O", 0.7791, 0.3421, 0.9517], ["Ti", 0.3739, 0.2156, 0.8876], ["Ti", 0.0829, 0.1643, 0.5645], ["Ti", 0.68, 0.592, 0.547], ["O", 0.341, 0.624, 0.6224], ["N", 0.5854, 0.5324, 0.7401], ["Ti", 0.8717, 0.3737, 0.7465], ["O", 0.4469, 0.1798, 0.9362], ["O", 0.4686, 0.1471, 0.8456], ["O", 0.7005, 0.8826, 0.7124], ["N", 0.8515, 0.0293, 0.8403], ["O", 0.8768, 0.7081, 0.838], ["O", 0.5633, 0.6504, 0.5833], ["Ti", 0.8006, 0.5062, 0.6539], ["O", 0.7881, 0.2452, 0.7458], ["Ti", 0.7968, 0.7484, 0.7129], ["Ti", 0.9038, 0.0617, 0.8925], ["Ti", 0.4962, 0.5628, 0.9507], ["O", 0.9544, 0.8794, 0.8822], ["O", 0.651, 0.5007, 0.6344], ["O", 0.5166, 0.7245, 0.6672], ["Ti", 0.3559, 0.7818, 0.7826], ["Ti", 0.7038, 0.0401, 0.8305], ["O", 0.5614, 0.9574, 0.8228], ["O", 0.6171, 0.9609, 0.9659], ["O", 0.5039, 0.8166, 0.76], ["Ti", 0.1494, 0.3958, 0.8924], ["O", 0.6283, 0.5687, 0.9726], ["O", 0.0378, 0.8304, 0.9499], ["Ti", 0.9229, 0.3591, 0.9216], ["O", 0.1294, 0.8179, 0.8341], ["O", 0.4244, 0.2072, 0.5617], ["O", 0.9463, 0.7949, 0.5807], ["Ti", 0.5355, 0.1788, 0.6568], ["O", 0.5671, 0.6191, 0.5054], ["Ti", 0.1341, 0.3599, 0.7286], ["N", 0.2061, 0.4579, 0.6908], ["O", 0.1761, 0.4873, 0.9362], ["O", 0.3549, 0.8999, 0.82], ["N", 0.7185, 0.4486, 0.5485], ["O", 0.0973, 0.6262, 0.9845], ["O", 0.0906, 0.915, 0.7205], ["O", 0.3008, 0.6744, 0.8166], ["O", 0.7, 0.0383, 0.5613], ["Ti", 0.781, 0.8023, 0.5559], ["O", 0.1665, 0.1167, 0.9696], ["O", 0.7707, 0.5025, 0.8956], ["O", 0.7994, 0.0578, 0.6385], ["O", 0.7339, 0.87, 0.8163], ["O", 0.7522, 0.7819, 0.9045], ["N", 0.6862, 0.8512, 0.6177], ["O", 0.4155, 0.442, 0.9742], ["Ti", 0.6873, 0.98, 0.6604], ["O", 0.6149, 0.211, 0.5107], ["O", 0.82, 0.4003, 0.6155], ["O", 0.9521, 0.0809, 0.5535], ["N", 0.1538, 0.5431, 0.6081], ["Ti", 0.9523, 0.7332, 0.6359], ["O", 0.9244, 0.592, 0.6486], ["Ti", 0.6435, 0.8715, 0.769], ["Ti", 0.1029, 0.828, 0.8989], ["O", 0.1961, 0.4824, 0.5326], ["Ti", 0.0861, 0.8097, 0.5535], ["Ti", 0.6475, 0.7038, 0.6283], ["O", 0.1894, 0.4763, 0.7678], ["O", 0.666, 0.0857, 0.8902], ["O", 0.6912, 0.0307, 0.7692], ["O", 0.005, 0.4583, 0.889], ["Ti", 0.5664, 0.0579, 0.9319], ["O", 0.1637, 0.2504, 0.6895], ["O", 0.0565, 0.6183, 0.8012], ["Ti", 0.292, 0.5388, 0.7302], ["N", 0.6861, 0.7114, 0.7591], ["O", 0.5571, 0.314, 0.684], ["O", 0.6366, 0.1796, 0.9624], ["Ti", 0.6389, 0.4756, 0.8711], ["O", 0.6056, 0.2342, 0.6079], ["Ti", 0.038, 0.5962, 0.7461], ["O", 0.7206, 0.6543, 0.6791], ["Ti", 0.1, 0.206, 0.8015], ["O", 0.1093, 0.2557, 0.8541], ["N", 0.0458, 0.2786, 0.9343], ["O", 0.6359, 0.8223, 0.5384], ["Ti", 0.3796, 0.8465, 0.9337], ["Ti", 0.6647, 0.173, 0.7509], ["O", 0.4506, 0.8266, 0.5881], ["Ti", 0.1177, 0.427, 0.5747], ["Ti", 0.7118, 0.2401, 0.9182], ["Ti", 0.2749, 0.4868, 0.6404], ["O", 0.6252, 0.1072, 0.6982], ["O", 0.8703, 0.817, 0.6692], ["O", 0.3737, 0.907, 0.9852], ["O", 0.3653, 0.635, 0.5385], ["Ti", 0.5683, 0.1501, 0.5561], ["O", 0.7847, 0.6772, 0.519], ["O", 0.7672, 0.6654, 0.5932], ["N", 0.4393, 0.7109, 0.9489], ["O", 0.9373, 0.4707, 0.9643], ["O", 0.9818, 0.486, 0.5485], ["O", 0.5182, 0.5233, 0.8969], ["O", 0.0087, 0.2803, 0.7658], ["O", 0.4068, 0.8214, 0.4982], ["Ti", 0.3879, 0.3466, 0.5617], ["O", 0.6741, 0.6112, 0.8403], ["O", 0.1166, 0.675, 0.8927], ["O", 0.7965, 0.2401, 0.57], ["N", 0.1274, 0.6884, 0.5173], ["O", 0.6103, 0.426, 0.8158], ["O", 0.0855, 0.767, 0.6549], ["O", 0.8142, 0.4754, 0.7811], ["Ti", 0.8805, 0.8623, 0.8296], ["Ti", 0.501, 0.4116, 0.7217], ["Ti", 0.7977, 0.6556, 0.8794], ["O", 0.9197, 0.6776, 0.7345], ["Ti", 0.3899, 0.7573, 0.6352], ["O", 0.8458, 0.9907, 0.9383], ["O", 0.3914, 0.6634, 0.7388], ["Ti", 0.1589, 0.6703, 0.8359], ["O", 0.3868, 0.441, 0.7652], ["O", 0.4044, 0.4862, 0.6877], ["Ti", 0.1051, 0.9166, 0.7776], ["O", 0.2171, 0.4684, 0.8487], ["O", 0.2436, 0.8623, 0.9125], ["O", 0.8083, 0.423, 0.6999], ["O", 0.0211, 0.2958, 0.5787], ["O", 0.3801, 0.3735, 0.5034], ["O", 0.62, 0.3178, 0.8837], ["N", 0.2665, 0.354, 0.6067], ["Ti", 0.2917, 0.3933, 0.8065], ["Ti", 0.5504, 0.2835, 0.821], ["O", 0.0545, 0.0615, 0.8948], ["O", 0.1141, 0.0578, 0.7939], ["O", 0.0049, 0.4537, 0.7275], ["O", 0.2815, 0.1015, 0.8834], ["O", 0.2382, 0.835, 0.7573], ["Ti", 0.1529, 0.1594, 0.9132], ["Ti", 0.8742, 0.8291, 0.9341], ["Ti", 0.689, 0.5607, 0.7846], ["Ti", 0.8187, 0.1032, 0.5833], ["Ti", 0.2279, 0.629, 0.5648], ["Ti", 0.871, 0.3768, 0.5536], ["O", 0.5054, 0.4138, 0.5794], ["O", 0.1654, 0.1972, 0.5212], ["O", 0.2062, 0.7735, 0.5838], ["O", 0.2586, 0.2943, 0.9107], ["Ti", 0.5739, 0.928, 0.5842], ["O", 0.1641, 0.6576, 0.7227], ["Ti", 0.4386, 0.995, 0.8472], ["O", 0.8507, 0.8758, 0.5097], ["Ti", 0.5449, 0.6777, 0.725], ["Ti", 0.1725, 0.8041, 0.6984], ["O", 0.3013, 0.8298, 0.6701]]}, "structure_after_r2scan": {"lattice_angstrom": [[12.219, 0.0, 0.0], [0.0, 12.219, 0.0], [0.0, 0.0, 32.013]], "sites_fractional": [["In", 0.9838, 0.9718, 0.4951], ["In", 0.2572, 0.2661, 0.4735], ["In", 0.0325, 0.5418, 0.4954], ["In", 0.2442, 0.754, 0.4785], ["In", 0.4782, 0.9678, 0.4765], ["In", 0.7475, 0.2604, 0.4697], ["In", 0.4697, 0.4934, 0.4743], ["In", 0.7678, 0.7638, 0.463], ["As", 0.1135, 0.388, 0.4353], ["As", 0.3753, 0.1204, 0.432], ["As", 0.1185, 0.8857, 0.4338], ["As", 0.3557, 0.6235, 0.4265], ["As", 0.6164, 0.3863, 0.4273], ["As", 0.8805, 0.1148, 0.4366], ["As", 0.6205, 0.8773, 0.4254], ["As", 0.898, 0.6197, 0.43], ["In", 0.9986, 0.249, 0.386], ["In", 0.2477, 0.0003, 0.3827], ["In", 0.0076, 0.7553, 0.3819], ["In", 0.2391, 0.4911, 0.3808], ["In", 0.5001, 0.2483, 0.3823], ["In", 0.7556, 0.006, 0.3822], ["In", 0.494, 0.7431, 0.3814], ["In", 0.7547, 0.5042, 0.3826], ["As", 0.125, 0.125, 0.334], ["As", 0.375, 0.375, 0.334], ["As", 0.125, 0.625, 0.334], ["As", 0.375, 0.875, 0.334], ["As", 0.625, 0.125, 0.334], ["As", 0.875, 0.375, 0.334], ["As", 0.625, 0.625, 0.334], ["As", 0.875, 0.875, 0.334], ["In", 0.0, 0.0, 0.2863], ["In", 0.25, 0.25, 0.2863], ["In", 0.0, 0.5, 0.2863], ["In", 0.25, 0.75, 0.2863], ["In", 0.5, 0.0, 0.2863], ["In", 0.75, 0.25, 0.2863], ["In", 0.5, 0.5, 0.2863], ["In", 0.75, 0.75, 0.2863], ["As", 0.125, 0.375, 0.2385], ["As", 0.375, 0.125, 0.2385], ["As", 0.125, 0.875, 0.2385], ["As", 0.375, 0.625, 0.2385], ["As", 0.625, 0.375, 0.2385], ["As", 0.875, 0.125, 0.2385], ["As", 0.625, 0.875, 0.2385], ["As", 0.875, 0.625, 0.2385], ["In", 0.0, 0.25, 0.1908], ["In", 0.25, 0.0, 0.1908], ["In", 0.0, 0.75, 0.1908], ["In", 0.25, 0.5, 0.1908], ["In", 0.5, 0.25, 0.1908], ["In", 0.75, 0.0, 0.1908], ["In", 0.5, 0.75, 0.1908], ["In", 0.75, 0.5, 0.1908], ["As", 0.125, 0.125, 0.1431], ["As", 0.375, 0.375, 0.1431], ["As", 0.125, 0.625, 0.1431], ["As", 0.375, 0.875, 0.1431], ["As", 0.625, 0.125, 0.1431], ["As", 0.875, 0.375, 0.1431], ["As", 0.625, 0.625, 0.1431], ["As", 0.875, 0.875, 0.1431], ["In", 0.9936, 0.0063, 0.0952], ["In", 0.2532, 0.2511, 0.0952], ["In", 0.0007, 0.4967, 0.0935], ["In", 0.2505, 0.7491, 0.0966], ["In", 0.4994, 0.0041, 0.0952], ["In", 0.7506, 0.2484, 0.0919], ["In", 0.5034, 0.4972, 0.0927], ["In", 0.7542, 0.7416, 0.0957], ["As", 0.1355, 0.3755, 0.0446], ["As", 0.3898, 0.1445, 0.0455], ["As", 0.1282, 0.883, 0.0516], ["As", 0.3666, 0.623, 0.0472], ["As", 0.6294, 0.3739, 0.0426], ["As", 0.8806, 0.1249, 0.0396], ["As", 0.6295, 0.8747, 0.0524], ["As", 0.8709, 0.6146, 0.0465], ["In", 0.0438, 0.2273, 0.9967], ["In", 0.2549, 0.0132, 0.0085], ["In", 0.0035, 0.7541, 0.0085], ["In", 0.2451, 0.5071, 0.9917], ["In", 0.4886, 0.2806, 0.9874], ["In", 0.7599, 0.9767, 0.9976], ["In", 0.487, 0.7707, 0.0072], ["In", 0.7656, 0.4833, 0.9898], ["O", 0.8519, 0.2104, 0.8942], ["O", 0.5169, 0.0087, 0.5368], ["O", 0.8572, 0.3681, 0.4962], ["Ti", 0.2503, 0.2091, 0.6443], ["N", 0.5708, 0.026, 0.6242], ["O", 0.6633, 0.186, 0.8111], ["Ti", 0.0265, 0.5705, 0.9336], ["O", 0.5402, 0.2712, 0.7574], ["O", 0.9078, 0.6649, 0.9199], ["Ti", 0.6375, 0.3915, 0.6031], ["O", 0.1131, 0.9102, 0.5359], ["O", 0.396, 0.3263, 0.8356], ["O", 0.2184, 0.2714, 0.7745], ["O", 0.4601, 0.9499, 0.8986], ["O", 0.3913, 0.1764, 0.6591], ["O", 0.9552, 0.8756, 0.7774], ["O", 0.8447, 0.8241, 0.9871], ["Ti", 0.4855, 0.7209, 0.5325], ["O", 0.191, 0.1066, 0.6108], ["O", 0.7753, 0.3403, 0.9476], ["Ti", 0.3691, 0.2109, 0.8836], ["Ti", 0.101, 0.1479, 0.567], ["Ti", 0.6772, 0.587, 0.5446], ["O", 0.3545, 0.6033, 0.616], ["N", 0.583, 0.5338, 0.7359], ["Ti", 0.8706, 0.3742, 0.7434], ["O", 0.4405, 0.1755, 0.9324], ["O", 0.4625, 0.1417, 0.8413], ["O", 0.6976, 0.8827, 0.7092], ["N", 0.8481, 0.0267, 0.8372], ["O", 0.8741, 0.7076, 0.8337], ["O", 0.5617, 0.6418, 0.5789], ["Ti", 0.8001, 0.5091, 0.6509], ["O", 0.7874, 0.2463, 0.7424], ["Ti", 0.7984, 0.7506, 0.7116], ["Ti", 0.9014, 0.0586, 0.8899], ["Ti", 0.4929, 0.5607, 0.9467], ["O", 0.9487, 0.8775, 0.8791], ["O", 0.6456, 0.5138, 0.636], ["O", 0.5121, 0.7164, 0.6632], ["Ti", 0.3484, 0.7817, 0.7778], ["Ti", 0.7002, 0.0356, 0.8269], ["O", 0.5575, 0.9511, 0.8179], ["O", 0.6104, 0.9632, 0.9633], ["O", 0.4979, 0.8134, 0.7551], ["Ti", 0.1467, 0.3925, 0.8881], ["O", 0.6242, 0.5649, 0.9691], ["O", 0.033, 0.8277, 0.9463], ["Ti", 0.9204, 0.3535, 0.9187], ["O", 0.1217, 0.822, 0.8302], ["O", 0.4368, 0.1948, 0.5629], ["O", 0.9423, 0.7864, 0.5788], ["Ti", 0.5425, 0.174, 0.6526], ["O", 0.5741, 0.6213, 0.4999], ["Ti", 0.1336, 0.3478, 0.7246], ["N", 0.2154, 0.4367, 0.6872], ["O", 0.1724, 0.486, 0.9316], ["O", 0.3469, 0.9073, 0.8112], ["N", 0.6954, 0.4398, 0.5498], ["O", 0.0942, 0.6234, 0.98], ["O", 0.0866, 0.9093, 0.7122], ["O", 0.3001, 0.6802, 0.8151], ["O", 0.7153, 0.0339, 0.5585], ["Ti", 0.7864, 0.7917, 0.5544], ["O", 0.1666, 0.1148, 0.9672], ["O", 0.7643, 0.5036, 0.8915], ["O", 0.8076, 0.0529, 0.6361], ["O", 0.7324, 0.8691, 0.8128], ["O", 0.7468, 0.7791, 0.901], ["N", 0.689, 0.8441, 0.6158], ["O", 0.4114, 0.4416, 0.9707], ["Ti", 0.695, 0.974, 0.6568], ["O", 0.6219, 0.2037, 0.508], ["O", 0.8037, 0.3953, 0.6143], ["O", 0.9687, 0.0652, 0.5542], ["N", 0.1656, 0.5282, 0.6083], ["Ti", 0.9446, 0.733, 0.634], ["O", 0.9281, 0.5885, 0.6444], ["Ti", 0.6387, 0.869, 0.7658], ["Ti", 0.0985, 0.8288, 0.8954], ["O", 0.1957, 0.4679, 0.5329], ["Ti", 0.1032, 0.7939, 0.5664], ["Ti", 0.6408, 0.6954, 0.627], ["O", 0.1874, 0.4753, 0.7627], ["O", 0.6616, 0.0844, 0.8864], ["O", 0.6907, 0.0281, 0.7658], ["O", 0.0012, 0.4523, 0.8857], ["Ti", 0.5605, 0.0567, 0.928], ["O", 0.1563, 0.2315, 0.6893], ["O", 0.0596, 0.6203, 0.795], ["Ti", 0.2929, 0.5301, 0.7259], ["N", 0.6844, 0.7124, 0.7555], ["O", 0.5658, 0.3199, 0.6758], ["O", 0.6297, 0.1816, 0.9578], ["Ti", 0.6337, 0.4755, 0.8664], ["O", 0.6208, 0.2313, 0.6046], ["Ti", 0.0392, 0.5883, 0.7405], ["O", 0.7303, 0.6589, 0.6753], ["Ti", 0.0962, 0.2013, 0.7984], ["O", 0.1042, 0.25, 0.8512], ["N", 0.0431, 0.2748, 0.9323], ["O", 0.6387, 0.8141, 0.5355], ["Ti", 0.3768, 0.8447, 0.9308], ["Ti", 0.6654, 0.171, 0.7476], ["O", 0.4587, 0.8203, 0.585], ["Ti", 0.1178, 0.4121, 0.5764], ["Ti", 0.7069, 0.2386, 0.9137], ["Ti", 0.2903, 0.4668, 0.6376], ["O", 0.6285, 0.1086, 0.6943], ["O", 0.8765, 0.823, 0.6695], ["O", 0.3694, 0.9033, 0.9825], ["O", 0.3736, 0.62, 0.5308], ["Ti", 0.5826, 0.1431, 0.554], ["O", 0.7908, 0.6674, 0.5178], ["O", 0.764, 0.6564, 0.591], ["N", 0.438, 0.7099, 0.9459], ["O", 0.9325, 0.4688, 0.9605], ["O", 0.9797, 0.4669, 0.5522], ["O", 0.5135, 0.5226, 0.8927], ["O", 0.0047, 0.2782, 0.765], ["O", 0.4052, 0.8189, 0.4976], ["Ti", 0.3855, 0.3278, 0.5615], ["O", 0.6703, 0.6101, 0.8355], ["O", 0.1109, 0.6759, 0.8877], ["O", 0.8204, 0.2321, 0.5618], ["N", 0.1295, 0.6784, 0.5252], ["O", 0.6073, 0.4235, 0.8109], ["O", 0.0878, 0.7731, 0.6392], ["O", 0.8145, 0.476, 0.7783], ["Ti", 0.8797, 0.8611, 0.8254], ["Ti", 0.5073, 0.4079, 0.7168], ["Ti", 0.7931, 0.6548, 0.8753], ["O", 0.9206, 0.6703, 0.7294], ["Ti", 0.372, 0.7482, 0.6249], ["O", 0.8405, 0.9876, 0.9351], ["O", 0.3824, 0.6597, 0.7352], ["Ti", 0.1549, 0.6767, 0.8314], ["O", 0.386, 0.4358, 0.7602], ["O", 0.4094, 0.484, 0.6838], ["Ti", 0.0979, 0.9131, 0.7698], ["O", 0.214, 0.4626, 0.844], ["O", 0.2413, 0.8567, 0.9086], ["O", 0.8052, 0.4295, 0.6977], ["O", 0.0462, 0.2726, 0.5866], ["O", 0.3822, 0.3638, 0.5037], ["O", 0.6155, 0.3171, 0.8791], ["N", 0.2678, 0.3345, 0.6055], ["Ti", 0.2885, 0.39, 0.8018], ["Ti", 0.5473, 0.2837, 0.8162], ["O", 0.052, 0.0557, 0.893], ["O", 0.1099, 0.0534, 0.7874], ["O", 0.0058, 0.4453, 0.7219], ["O", 0.2751, 0.0985, 0.8799], ["O", 0.2235, 0.8194, 0.7519], ["Ti", 0.1498, 0.156, 0.9109], ["Ti", 0.8694, 0.8262, 0.9307], ["Ti", 0.6884, 0.563, 0.7799], ["Ti", 0.8326, 0.0967, 0.5809], ["Ti", 0.2435, 0.6046, 0.5632], ["Ti", 0.8487, 0.3786, 0.5519], ["O", 0.4866, 0.4078, 0.5865], ["O", 0.1789, 0.1877, 0.5228], ["O", 0.2477, 0.7583, 0.585], ["O", 0.2549, 0.2915, 0.9066], ["Ti", 0.5789, 0.9209, 0.5815], ["O", 0.1556, 0.6484, 0.7109], ["Ti", 0.4345, 0.9912, 0.8423], ["O", 0.8505, 0.8684, 0.5082], ["Ti", 0.5335, 0.6778, 0.7205], ["Ti", 0.1657, 0.7962, 0.6907], ["O", 0.2987, 0.8169, 0.6667]]}, "definitions": "The barrier for holes is the channel's valence edge less the insulator's, and that for electrons is the insulator's conduction edge less the channel's. By our own rule, the glass's valence edge passes over one filled level for every 20 anions, which in oxides usually puts it 0.2 to 0.7 eV under the highest, and with nitrogen can put it further. Its conduction edge passes over up to as many empty levels that are spread over fewer than ten atoms.", "run_times": ["r²SCAN and HSE06 on the channel's crystal in our DFT code (8 atoms): 52 s on 16 vCPUs (AMD EPYC).", "melt, quench and vibrations of the glass with PET-MAD, 6 runs (105 atoms): 2,280 to 2,873 s each on 4 vCPUs (AMD EPYC).", "r²SCAN relaxation of the glass in our DFT code, 6 runs (105 atoms): 161 to 489 s each on 16 vCPUs (AMD EPYC).", "levels of the glass in our DFT code, once with HSE06 and twice with dielectric-dependent PBE0, 6 runs (105 atoms): 326 to 529 s each on 16 vCPUs (AMD EPYC, Intel Xeon).", "melt and quench of the insulator on the channel with PET-MAD, 10 runs (259 atoms): 923 to 1,930 s each on 16 vCPUs (AMD EPYC).", "r²SCAN relaxation of the stack in our DFT code, 10 runs (259 atoms): 457 to 975 s each on 16 vCPUs (Intel Xeon)."]}